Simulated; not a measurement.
{"formula": "CrSiTe4", "space_group": "C2/m", "property": "magnetic ground state among collinear orders", "method": {"name": "r²SCAN+rVV10", "program": "dft", "known_error": "On metals of V to Ni other than oxides and halides in our tests, it told rightly whether a magnet has a net moment or is an antiferromagnet in 82 of 96, made strong magnets' net moments 14% too large on average, and gave moments to 13 of 22 that have no magnetic order. Its competing phases and elements may have used any of our builds. Put on one zero, their energies agreed within 0.13 meV per atom in nine of ten, but about one magnetic run in fifty ended in another state."}, "notes": ["The moments are spins alone, and a site's is that within a sphere whose radius is about 0.4 of its atom's shortest bond.", "A label such as Te1 counts that element's sites, in the structure's order.", "The values with spin–orbit coupling rest on a further run, with no atom moved and the spins started along c. All the others leave it out.", "Plain r²SCAN's moments in the antiferromagnetic metals that we tested were about right where the measured ones are large, but 1 to 2 μB too high where those are about 2 μB or less. Plain r²SCAN also gives moments, small or large, to many metals that have no magnetic order."], "caution": "Some of these results are doubtful; see the notes after them.", "structure": {"cell": {"a": 13.655, "b": 3.691, "c": 6.945, "beta": 114.8}, "sites": [["Cr", "2a", 0, 0, 0], ["Si", "2d", 0, 0.5, 0.5], ["Te", "4i", 0.1244, 0, 0.7854], ["Te", "4i", 0.3761, 0, 0.7158]], "relaxed_in": "r²SCAN+rVV10", "starting_structure": "a calculated one from the Alexandria database"}, "values": {"magnetic_order": "antiferromagnetic", "kind_of_order_is_decided_in_this_method": true, "net_moment_μB_per_formula_unit": 0.0, "site_moments_μB": {"Cr": [2.89, -2.89], "Te1": [0.1, -0.1]}, "with_spin_orbit": {"sizes_of_spin_moments_μB": {"Cr": 2.9}}, "without_it_on_the_same_k_points": {"sizes_of_spin_moments_μB": {"Cr": 2.89}}, "list_of_orders": [{"order": "the ground state's order (spins opposed in all of the Cr–Cr pairs at 3.74 Å, all at 6.93 Å and half at 7.06 Å)", "energy_meV_per_magnetic_atom": -13.4}, {"order": "spins opposed in half of the Cr–Cr pairs at 3.74 Å, all at 6.93 Å and 3/4 at 7.06 Å", "energy_meV_per_magnetic_atom": -12.5}, {"order": "spins opposed in none of the Cr–Cr pairs at 3.74 Å, none at 6.93 Å and all at 7.06 Å", "energy_meV_per_magnetic_atom": -10.2}, {"order": "spins opposed in half of the Cr–Cr pairs at 3.74 Å, all at 6.93 Å and 1/4 at 7.06 Å", "energy_meV_per_magnetic_atom": -6.2}, {"order": "parallel spins", "energy_meV_per_magnetic_atom": 0}]}, "ground_state": {"method": "r²SCAN+rVV10", "program": "dft", "energy_above_hull_meV_per_atom": 93}, "notes_on_the_results": {"notes": ["By their coarse meshes of k-points, the list's energies can be several meV off.", "Spins are opposed in all of the Cr–Cr pairs at 3.69 Å. The spins form alternating (1 1 −1) layers, 3.3 Å apart.", "This is the lowest state found from ten collinear starts. The list's distances and energies, per Cr, are from rougher runs with fewer k-points, on the structure relaxed from parallel spins. With the two compared states relaxed and with the full k-points, this state lies 20 meV per Cr below parallel spins. The list leaves out further states, from −1.7 up.", "By our own fit to the orders' energies, the couplings compete. So a non-collinear order, which this search leaves out, is likely to be lower."]}}